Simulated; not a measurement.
{"formula": "PdGeS3", "space_group": "C2/m", "property": "point defect", "of": {"defect": "S vacancy", "site": ["S", "4i", 0.4221, 0, 0.7073]}, "method": {"name": "r²SCAN+rVV10 supercell at one k-point, searched from several starting structures in PBEsol, corrected for its size, and set against HSE06's band edges", "program": "VASP 6.6.1, with our DFT code for the band edges and the permittivity, and pydefect 0.10.1 for the correction", "known_error": "Seven anion vacancies' levels were 0.6 eV from measured ones on average; formation energies were 0.5 eV off for Schottky and Frenkel pairs, nearly all in halides, and a like calculation of neutral oxygen vacancies was 0.8 eV off."}, "notes": ["Charges from +2 to −2 were calculated, in a supercell of 50 atoms whose images lie 9.9 Å apart. There, at one mean-value k-point, away from Γ, VASP relaxed 15 defect structures with PBEsol, and then, with r²SCAN+rVV10, the best at each charge that the defect held. A relaxation stops, often at its first step in the second functional, once it is predicted to gain under 4 meV more in the first or 8 meV in the second, and that gain is counted. One that runs out of steps may have up to 50 meV left. The size correction (after Kumagai and Oba) uses a static permittivity of 5.9 to 11.2 by axis. Of three sites it is on the one that is lowest at a charge of +2, by 0.10 and 0.16 eV in PBEsol. Its other charges were started only there, and on another site its levels may differ.", "The remaining notes are on the crystal's structure and ground state.", "The gap in r²SCAN+rVV10 is typically 20 to 30% too narrow, by our tests."], "caution": "Some of these results are doubtful; see the notes after them.", "structure": {"cell": {"a": 14.185, "b": 3.462, "c": 9.102, "beta": 106.76}, "sites": [["Pd", "4i", 0.1137, 0, 0.4724], ["Ge", "4i", 0.4145, 0, 0.1917], ["S", "4i", 0.1289, 0, 0.9679], ["S", "4i", 0.3227, 0, 0.3543], ["S", "4i", 0.4221, 0, 0.7073]], "relaxed_in": "r²SCAN+rVV10", "starting_structure": "a calculated one from the Materials Project"}, "values": {"host_band_gap_eV": 2.23, "stable_charges": [0, -1, -2], "transition_levels": [{"charges": "0/-1", "above_valence_band_eV": 1.73, "below_conduction_band_eV": 0.49}, {"charges": "-1/-2", "above_valence_band_eV": 2.09, "below_conduction_band_eV": 0.13}], "formation_energy_with_fermi_level_at_valence_band_top_eV": {"0": 1.47, "-1": 3.2, "-2": 5.29}, "formation_energy_with_fermi_level_in_mid_gap_eV": 1.47, "growth_for_these_energies": {"favours_the_defect": "most", "chemical_potentials_from_elements_at_0_K_eV": {"S": -0.3}, "in_equilibrium_with": ["solid PdGeS (structure by analogy)"]}, "opposite_growth": {"chemical_potentials_from_elements_at_0_K_eV": {"S": -0.08}, "in_equilibrium_with": ["solid GeS₂ from the Materials Project", "solid PdS₂ from the Materials Project"], "adds_to_formation_energy_eV": 0.22}, "unpaired_electrons": {"0": 0, "-1": 1, "-2": 0}, "capture_of_a_carrier": {"charge_before": -1, "captures": "hole", "zero_phonon_line_eV": 1.73, "relaxation_energy_eV": 0.29, "mean_phonon_energy_meV": 31, "huang_rhys_factor": 9.1, "classical_barrier_to_nonradiative_capture_eV": 1.83, "emission_peak_if_radiative_eV": 1.45, "emission_width_at_300_K_eV": 0.3}}, "ground_state": {"method": "r²SCAN+rVV10", "program": "our DFT code", "energy_above_hull_meV_per_atom": 0, "magnetic_order": "none"}, "notes_on_the_results": {"notes": ["Aligned by the mean electrostatic potential, HSE06's valence-band top lies 0.54 eV below r²SCAN+rVV10's, and its conduction-band bottom 0.36 eV above r²SCAN+rVV10's, whose gap is 1.32 eV with the supercell's settings. Unless it is said below, a deep level stays put while those edges move, so its depth changes by that edge's shift.", "At a charge of 0, its nearest Ge (at first 2.23 Å away) moves about 0.5 Å inwards, and its 2 nearest Pd (at first 2.33 Å away) move about 0.2 Å inwards. At a charge of −1, with one unpaired electron and 69% of the atoms' spin on two Pd and one S, its nearest Ge (at first 2.23 Å away) moves about 0.6 Å inwards, and its 2 nearest Pd (at first 2.33 Å away) move about 0.25 Å inwards. At a charge of −2, one Pd atom nearby moves 1.0 Å towards the site, and then has 1 Ge at 2.33 Å, 2 S at 2.35 to 2.40 Å and 1 Pd at 2.73 Å.", "At a charge of −1 the defect can capture a hole from the valence-band top, which frees 1.73 eV. The atoms then move, by 2.5 amu^½ Å in mass-weighted distance, and give 0.29 eV to phonons, so the emission peaks at 1.45 eV. Of that relaxation, 0.03 eV is the correction for the cell's size, mostly for the ions' polarisation beyond it. The motion and its forces are only those within the cell. By the forces that set off that motion, the phonons' mean energy is 31 meV, and so the Huang–Rhys factor is 9.1. That makes the band 0.22 eV wide at half its height in the cold, and 0.30 eV at 300 K. The two states' parabolas cross 1.8 eV up, which is the classical barrier to capture without light. Any error in HSE06's gap passes into these energies. Stiff modes rule the phonons' mean energy, so the Huang–Rhys factor is a lower bound. In our tests in GaN, this method's emission peaks were 0.15 to 0.9 eV too low.", "That near the conduction-band bottom, and at so high a charge, (−1/−2) may not lie in the gap at all, given the error of the correction for the cell's size.", "The level (−1/−2) lies inside r²SCAN's own conduction band, and would leave the gap if it moved with that edge to HSE06's. Only the nearest neighbours are listed, so longer bonds may be left out."]}, "run_times": {"this_property": ["Our DFT code, r²SCAN single point, 2 runs (10 atoms): 12 s (60 k-points) and 22 s (225 k-points) on 4 vCPUs (AMD EPYC).", "Our DFT code, r²SCAN single point with band energies (10 atoms, 60 k-points, bands at 104 k-points): 7 s on 16 vCPUs (AMD EPYC).", "Our DFT code, r²SCAN single point with band energies, 3 runs (10 atoms): from 9 s (96 k-points, bands at 4 k-points) to 12 s (60 k-points, bands at 52 k-points) on 4 vCPUs (AMD EPYC), summing to 33 s.", "Our DFT code, HSE06 single point with band energies (10 atoms, 81 k-points, bands at 5 k-points): 1.8 min on 16 vCPUs (AMD EPYC).", "Our DFT code, r²SCAN DFPT Γ-point phonons, permittivity and Born charges with their ground state (10 atoms, 81 k-points, 192-point k-mesh for the density and further k-points of its own for the field's response): 65 s on 16 vCPUs (AMD EPYC).", "pydefect, finite-size charge corrections, 15 runs: 1 to 3 s each on 4 vCPUs, summing to 30 s.", "Its runs, timed or not, include those on the perfect crystal, and any on an element, but not those behind its hull of competing phases."]}}